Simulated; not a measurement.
{"material": "amorphous Nb₀.₉La₀.₁O₂.₄ on GaN", "family": "amorphous insulators on GaN and silicon carbide", "design": {"channel": "GaN", "host": "Nb", "guest": "La", "share": 0.1, "nitrogen": 0}, "what": "one cell of amorphous Nb₀.₉La₀.₁O₂.₄", "formula": "La3Nb27O72", "method": "Quenched from the melt with the learned potential PET-MAD, which also gave the vibrations, and relaxed with its cell in r²SCAN (our DFT code). The gap with vibrations is from one snapshot, so its difference from the gap at rest is noisy. A gap is at Γ. It passes over one filled level for every 20 anions, and up to as many empty ones that are spread over fewer than ten atoms. The number of empty levels that are passed over is 0 in r²SCAN, 0 in HSE06, and in dielectric-dependent PBE0 0 at rest and 1 in the snapshot. So those four gaps may not all end on the same level. With no empty level passed over in each, and the same filled ones, the gaps would be 3.58, 4.60, 5.20 and 4.77 eV. Our DFT code is version 0.2.0, and VASP is version 6.6.1, in our patched build r10. PET-MAD gives forces in two ways, as the gradient of its energy and by a quicker direct prediction, which needn't agree with it. This cell was quenched with the gradient, and the glasses in the method's own check against measurements with the direct forces. The optical permittivity is from r²SCAN in VASP.", "check_against_measurements": {"summary": "Barriers for holes were compared with 18 photoemission values from three groups, mostly of simple oxides on GaN. A change of insulator within one group's values was 0.63 eV off, against 1.03 eV for predicting no change, but among the metal oxides alone it was hardly better than predicting no change. Barriers for electrons failed the same check (1.6 eV off, no better than no change), and oxynitrides, the interface's own dipole and the other properties are unchecked.", "properties": {"barrier for holes": {"bar": "missed, with an error in a change of 0.63 eV, where 0.5 was allowed and predicting no change gives 1.03", "least_change_taken_as_resolved": "0.65 eV"}}, "failed": {"barrier for electrons": "an error in a change of 1.63 eV, against a bar of 0.50 and 1.60 for predicting no change"}}, "known_limit": "Against 12 measured cases on GaN and SiC, ten of this method's conduction edges were within about 0.8 eV, as often high as low. MgO's was about 3 eV too low, and that of an oxide of Al and Ti 1.5 eV too high. So a change in the barrier for electrons between insulators was no better than predicting none.", "caveats": ["By our own rule, a cell is partly crystallised if its cations' strongest Bragg peak is over half a perfect crystal's. Glassy ones have 0.15 to 0.4 of it, and some lie between.", "The hybrid's gaps of these glasses can miss those of real films by about 2 eV either way. Silica's is 9.9 eV against a measured 8.9 (Afanas'ev and Stesmans, 2000), and MgO's barriers on GaN are 2.3 eV for holes and 0.1 for electrons, against a measured 1.2 and 2.8 (Supardan and colleagues, 2019)."], "quench_ps": 13.8, "partly_crystallised": false, "density_g_cm3": 4.124, "optical_permittivity_zz": 4.308, "gap_ev": {"r2scan": 3.578, "hse06": 4.6, "dielectric_dependent_pbe0": 5.2, "dielectric_dependent_pbe0_with_vibrations": 4.867}, "cations": {"La": {"anions_around": 7.0, "median_bond_angstrom": 2.502}, "Nb": {"anions_around": 5.333, "median_bond_angstrom": 1.959}}, "largest_force_left_ev_angstrom": 0.051, "structure_from_learned_potential": {"lattice_angstrom": [[11.836, 0.0, 0.0], [0.0, 11.836, 0.0], [0.0, 0.0, 11.836]], "sites_fractional": [["O", 0.6908, 0.5271, 0.4393], ["O", 0.6351, 0.5669, 0.9923], ["O", 0.9369, 0.9194, 0.2495], ["O", 0.6151, 0.1806, 0.1356], ["Nb", 0.851, 0.5515, 0.4701], ["Nb", 0.8353, 0.9777, 0.9613], ["O", 0.926, 0.6703, 0.4155], ["Nb", 0.1054, 0.318, 0.7398], ["O", 0.1721, 0.1631, 0.7331], ["O", 0.1784, 0.7296, 0.6492], ["Nb", 0.3467, 0.0351, 0.0246], ["O", 0.2884, 0.5326, 0.2765], ["O", 0.3354, 0.2983, 0.2915], ["O", 0.4272, 0.6954, 0.092], ["O", 0.8223, 0.6143, 0.1221], ["Nb", 0.3834, 0.3357, 0.4658], ["Nb", 0.5603, 0.4378, 0.9676], ["Nb", 0.1454, 0.6262, 0.774], ["O", 0.2159, 0.9303, 0.744], ["Nb", 0.2786, 0.7129, 0.0377], ["O", 0.7724, 0.6708, 0.8449], ["O", 0.7451, 0.3884, 0.1465], ["O", 0.6388, 0.7814, 0.0612], ["La", 0.0235, 0.7465, 0.2618], ["O", 0.1262, 0.0293, 0.5382], ["O", 0.7738, 0.6421, 0.6042], ["O", 0.7127, 0.0011, 0.3354], ["O", 0.6688, 0.0043, 0.6709], ["O", 0.1709, 0.7529, 0.1351], ["O", 0.9887, 0.6671, 0.7383], ["O", 0.3028, 0.5731, 0.7349], ["O", 0.9175, 0.4884, 0.5938], ["O", 0.4844, 0.434, 0.3939], ["Nb", 0.7549, 0.6971, 0.0008], ["O", 0.5234, 0.974, 0.4696], ["O", 0.4297, 0.0547, 0.8836], ["O", 0.9548, 0.3785, 0.0628], ["O", 0.6596, 0.9834, 0.9016], ["O", 0.4677, 0.5618, 0.5854], ["O", 0.1832, 0.3538, 0.1304], ["O", 0.1056, 0.4758, 0.7235], ["Nb", 0.6444, 0.8663, 0.4086], ["Nb", 0.5451, 0.7479, 0.1953], ["La", 0.3946, 0.7371, 0.6498], ["O", 0.9652, 0.264, 0.8009], ["O", 0.3283, 0.8852, 0.0391], ["O", 0.0301, 0.549, 0.1609], ["Nb", 0.3857, 0.4352, 0.6965], ["O", 0.6706, 0.3236, 0.9442], ["Nb", 0.5628, 0.9849, 0.784], ["Nb", 0.5461, 0.5795, 0.4422], ["O", 0.3058, 0.8803, 0.5416], ["O", 0.5107, 0.8419, 0.7679], ["O", 0.224, 0.0901, 0.9431], ["O", 0.403, 0.0527, 0.6663], ["O", 0.9272, 0.1177, 0.383], ["O", 0.4568, 0.418, 0.0844], ["O", 0.4703, 0.331, 0.6021], ["Nb", 0.1238, 0.8618, 0.5643], ["Nb", 0.0364, 0.1512, 0.4934], ["O", 0.5163, 0.6219, 0.2889], ["O", 0.9718, 0.8713, 0.6076], ["O", 0.7287, 0.234, 0.715], ["La", 0.0471, 0.1903, 0.0311], ["O", 0.3754, 0.1161, 0.1526], ["O", 0.0712, 0.5784, 0.9202], ["O", 0.7565, 0.872, 0.5169], ["O", 0.8508, 0.9493, 0.7943], ["Nb", 0.8342, 0.962, 0.6398], ["O", 0.8558, 0.82, 0.9991], ["O", 0.0524, 0.2807, 0.5889], ["O", 0.1433, 0.2007, 0.3844], ["O", 0.1231, 0.3511, 0.9163], ["O", 0.1528, 0.1052, 0.1761], ["O", 0.8725, 0.1877, 0.1792], ["O", 0.2359, 0.7188, 0.8832], ["Nb", 0.2789, 0.0603, 0.7761], ["O", 0.5007, 0.8695, 0.2681], ["O", 0.9037, 0.0907, 0.5991], ["Nb", 0.8526, 0.5893, 0.7251], ["O", 0.3598, 0.1743, 0.4699], ["Nb", 0.2572, 0.1434, 0.2811], ["O", 0.8853, 0.457, 0.333], ["O", 0.9805, 0.0169, 0.9795], ["O", 0.116, 0.8116, 0.4235], ["O", 0.4884, 0.4498, 0.8277], ["O", 0.5453, 0.7423, 0.4825], ["Nb", 0.8446, 0.0398, 0.2599], ["Nb", 0.8806, 0.4728, 0.1761], ["Nb", 0.7414, 0.2336, 0.0894], ["Nb", 0.38, 0.0141, 0.4967], ["O", 0.2831, 0.4191, 0.5428], ["Nb", 0.1022, 0.469, 0.0276], ["O", 0.8168, 0.1708, 0.9483], ["O", 0.7768, 0.013, 0.1067], ["O", 0.2547, 0.5432, 0.0495], ["O", 0.2805, 0.3425, 0.7566], ["O", 0.2976, 0.008, 0.351], ["Nb", 0.3173, 0.4257, 0.1825], ["O", 0.8146, 0.4501, 0.8], ["Nb", 0.8043, 0.2894, 0.8243], ["O", 0.6895, 0.7658, 0.2975]]}, "structure_after_r2scan": {"lattice_angstrom": [[11.698, -0.073, 0.127], [-0.073, 12.114, -0.301], [0.127, -0.301, 11.594]], "sites_fractional": [["O", 0.6948, 0.5337, 0.4118], ["O", 0.6401, 0.5685, 0.0095], ["O", 0.9407, 0.944, 0.2595], ["O", 0.6206, 0.1917, 0.164], ["Nb", 0.8511, 0.5461, 0.4681], ["Nb", 0.8355, 0.9769, 0.9704], ["O", 0.9207, 0.6658, 0.418], ["Nb", 0.1135, 0.3209, 0.7427], ["O", 0.1818, 0.1735, 0.7163], ["O", 0.1775, 0.7277, 0.6438], ["Nb", 0.3179, 0.0384, 0.0383], ["O", 0.2833, 0.5276, 0.2891], ["O", 0.3335, 0.2921, 0.2859], ["O", 0.417, 0.7167, 0.086], ["O", 0.8305, 0.6216, 0.1307], ["Nb", 0.4033, 0.3282, 0.4567], ["Nb", 0.5649, 0.4433, 0.9679], ["Nb", 0.1455, 0.6254, 0.7638], ["O", 0.1989, 0.9392, 0.7389], ["Nb", 0.2661, 0.7193, 0.0349], ["O", 0.7774, 0.6664, 0.8528], ["O", 0.7422, 0.3981, 0.1499], ["O", 0.6381, 0.7846, 0.0565], ["La", 0.9974, 0.7585, 0.2585], ["O", 0.1188, 0.0228, 0.5344], ["O", 0.7617, 0.6192, 0.6105], ["O", 0.7132, 0.9979, 0.3497], ["O", 0.6666, 0.0022, 0.6856], ["O", 0.152, 0.753, 0.1348], ["O", 0.9865, 0.6574, 0.739], ["O", 0.3072, 0.5728, 0.7234], ["O", 0.9209, 0.4847, 0.5912], ["O", 0.4856, 0.4325, 0.3694], ["Nb", 0.7618, 0.7002, 0.009], ["O", 0.5275, 0.9639, 0.4836], ["O", 0.4131, 0.048, 0.8886], ["O", 0.9537, 0.3852, 0.0582], ["O", 0.6539, 0.976, 0.9171], ["O", 0.4711, 0.5581, 0.5712], ["O", 0.1837, 0.3603, 0.1268], ["O", 0.1097, 0.4725, 0.7153], ["Nb", 0.647, 0.8616, 0.4086], ["Nb", 0.5402, 0.75, 0.1895], ["La", 0.396, 0.7359, 0.6398], ["O", 0.9685, 0.2638, 0.8017], ["O", 0.2977, 0.8909, 0.0352], ["O", 0.034, 0.5529, 0.1646], ["Nb", 0.3976, 0.4407, 0.6905], ["O", 0.6672, 0.3232, 0.949], ["Nb", 0.5559, 0.9805, 0.8015], ["Nb", 0.5466, 0.5775, 0.4237], ["O", 0.3065, 0.8793, 0.5391], ["O", 0.5028, 0.8413, 0.7706], ["O", 0.2151, 0.112, 0.9338], ["O", 0.398, 0.058, 0.6646], ["O", 0.9114, 0.1441, 0.3915], ["O", 0.4547, 0.4195, 0.0807], ["O", 0.4908, 0.3368, 0.5919], ["Nb", 0.1218, 0.8632, 0.5644], ["Nb", 0.0309, 0.1471, 0.4967], ["O", 0.5121, 0.6216, 0.2716], ["O", 0.9697, 0.8662, 0.6156], ["O", 0.7348, 0.2285, 0.7112], ["La", 0.0509, 0.2011, 0.0354], ["O", 0.4006, 0.0939, 0.1608], ["O", 0.0767, 0.577, 0.9192], ["O", 0.756, 0.8596, 0.5226], ["O", 0.8474, 0.9435, 0.8035], ["Nb", 0.8291, 0.9554, 0.6457], ["O", 0.8613, 0.8248, 0.0139], ["O", 0.0501, 0.2771, 0.5849], ["O", 0.1427, 0.1745, 0.3733], ["O", 0.1287, 0.3556, 0.9115], ["O", 0.1885, 0.0972, 0.1501], ["O", 0.873, 0.1966, 0.1801], ["O", 0.2348, 0.719, 0.8754], ["Nb", 0.2693, 0.0656, 0.7757], ["O", 0.5014, 0.866, 0.2791], ["O", 0.9045, 0.0775, 0.602], ["Nb", 0.8508, 0.5731, 0.7264], ["O", 0.3782, 0.1671, 0.4486], ["Nb", 0.2758, 0.1323, 0.287], ["O", 0.8944, 0.4494, 0.3317], ["O", 0.9787, 0.0265, 0.99], ["O", 0.1084, 0.8087, 0.4195], ["O", 0.4997, 0.4605, 0.8233], ["O", 0.5451, 0.7363, 0.4756], ["Nb", 0.8386, 0.0534, 0.2677], ["Nb", 0.8807, 0.4776, 0.1765], ["Nb", 0.7405, 0.242, 0.0975], ["Nb", 0.3837, 0.01, 0.4997], ["O", 0.294, 0.4038, 0.5332], ["Nb", 0.1084, 0.4791, 0.03], ["O", 0.8088, 0.1687, 0.9491], ["O", 0.7691, 0.019, 0.1169], ["O", 0.2572, 0.5523, 0.0546], ["O", 0.2921, 0.3513, 0.7526], ["O", 0.2992, 0.9982, 0.3522], ["Nb", 0.3189, 0.4228, 0.1909], ["O", 0.811, 0.4437, 0.806], ["Nb", 0.8058, 0.2837, 0.8271], ["O", 0.6932, 0.7666, 0.2869]]}, "run_times": ["r²SCAN and HSE06 on the channel's crystal in our DFT code (4 atoms): 11 s on 16 vCPUs (Intel Xeon).", "melt and quench of the insulator on the channel with PET-MAD, 10 runs (279 atoms): 1,283 to 3,893 s each on 16 vCPUs (AMD EPYC).", "r²SCAN relaxation of the stack in our DFT code, 10 runs (369 atoms): 440 to 789 s each on 16 vCPUs (AMD EPYC, Intel Xeon).", "melt, quench and vibrations of the glass with PET-MAD, on its energy's gradient, 6 runs (102 atoms): 3,290 to 3,600 s each on 4 vCPUs (AMD EPYC).", "r²SCAN relaxation of the glass in our DFT code, 6 runs (102 atoms): 202 to 603 s each on 16 vCPUs (AMD EPYC, Intel Xeon).", "levels of the glass in our DFT code, once with HSE06 and twice with dielectric-dependent PBE0, 6 runs (102 atoms): 276 to 390 s each on 16 vCPUs (AMD EPYC)."]}